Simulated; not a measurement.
{"formula": "NaBa2IO6", "space_group": "Fm-3m", "property": "Seebeck coefficient against doping and temperature", "of": {"carriers": "electrons"}, "method": {"name": "Boltzmann equation at a constant relaxation time, on r²SCAN's bands with spin–orbit coupling", "program": "The DFT code and BoltzTraP2 26.3.1", "known_error": "In our only tests with gaps over 1 eV in r²SCAN, on three oxides and TiCoSb, whose gaps reach 2.2 eV, it fell short of all 14 measured coefficients, typically by a third."}, "notes": ["BoltzTraP2 interpolated the bands from 45 k-points that symmetry leaves distinct, and misses further points near the edges by about 1 meV.", "Each mass is that of one parabolic band with as many electrons and the same conductivity or Seebeck coefficient.", "While one sign of carrier conducts, the coefficient depends on how the relaxation time changes with energy, and not on its length. The second set of values has scattering in proportion to the density of states, which in doped crystals missed measurements by more, nearly always falling short, and sometimes had the wrong sign.", "The highest power factor is sought among the dopings of 10¹⁷ to 10²¹ per cm³ that give the coefficient the carriers' own sign, and leave the Fermi level within 0.5 eV of the gap.", "Doping only moves the Fermi level in the static crystal's bands, which is crude at 10²¹ per cm³. Phonon drag and polarons are left out, and whether the crystal can be so doped or so heated isn't calculated.", "The remaining notes are on the crystal's structure and ground state.", "The gap in r²SCAN is typically 20 to 30% too narrow, by our tests."], "caution": "Some of these results are doubtful; see the notes after them.", "structure": {"cell": {"a": 8.344}, "sites": [["Na", "4a", 0, 0, 0], ["Ba", "8c", 0.25, 0.25, 0.25], ["I", "4b", 0.5, 0.5, 0.5], ["O", "24e", 0.2744, 0, 0]], "relaxed_in": "r²SCAN", "starting_structure": "a calculated one from the Materials Project"}, "values": {"net_doping_per_cm3": [1e+18, 1e+19, 1e+20, 1e+21], "seebeck_coefficient_microvolt_per_K": {"300 K": [-409, -218, -72, null], "600 K": [-500, -305, -130, null], "900 K": [-555, -358, -174, null]}, "seebeck_coefficient_with_scattering_by_density_of_states_microvolt_per_K": {"300 K": [-358, -173, -44, null], "600 K": [-448, -254, -87, null], "900 K": [-500, -303, -123, null]}, "conductivity_over_relaxation_time_1e18_per_ohm_m_s": {"300 K": [0.053, 0.52, 4.9, null], "600 K": [0.05, 0.5, 4.7, null], "900 K": [0.047, 0.47, 4.5, null]}, "fermi_level_above_the_conduction_band_bottom_eV": {"300 K": [-0.06, 0.01, 0.14, null], "600 K": [-0.17, -0.05, 0.12, null], "900 K": [-0.31, -0.12, 0.09, null]}, "conductivity_mass_in_electron_masses": {"300 K": [0.54, 0.54, 0.58, null], "600 K": [0.56, 0.57, 0.6, null], "900 K": [0.59, 0.6, 0.62, null]}, "seebeck_mass_in_electron_masses": {"300 K": [0.52, 0.52, 0.53, null], "600 K": [0.53, 0.53, 0.54, null], "900 K": [0.54, 0.54, 0.55, null]}, "highest_power_factor_over_relaxation_time_1e10_W_per_m_K2_s": {"300 K": 2.9, "600 K": 8.0, "900 K": 14}, "doping_at_that_power_factor_per_cm3": {"300 K": 3e+19, "600 K": 9e+19, "900 K": 2e+20}, "seebeck_coefficient_at_that_power_factor_microvolt_per_K": {"300 K": -130, "600 K": -135, "900 K": -142}, "gap_of_these_bands_eV": 3.26}, "ground_state": {"method": "r²SCAN", "program": "dft", "energy_above_hull_meV_per_atom": 0, "magnetic_order": "none"}, "notes_on_the_results": {"notes": ["The bands have a gap of 3.26 eV, against a gap of 3.26 eV without spin–orbit coupling.", "Within 0.3 eV of their bottom, the conduction bands have minima at Γ (one valley).", "A null Seebeck coefficient at one doping is where the Fermi level would lie over 0.5 eV beyond the gap, which wasn't calculated."]}, "run_times": {"this_property": ["r²SCAN+SOC single point with band energies, 2 runs (10 atoms, 4×4×4 k-mesh): 10 s (bands at 7 k-points) and 13 s (bands at 20 k-points) on 4 vCPUs (AMD EPYC).", "r²SCAN+SOC single point with band energies (10 atoms, 4×4×4 k-mesh, bands at 46 k-points): 11 s on 16 vCPUs (AMD EPYC).", "BoltzTraP2, band interpolation and Boltzmann transport (10 atoms, 8 bands, 45 irreducible k-points): 5 s on 4 vCPUs (Intel Xeon).", "BoltzTraP2, band interpolation and search for valleys (10 atoms, 8 bands, 45 irreducible k-points): 2 s on 4 vCPUs (Intel Xeon).", "Together these used 4.9 vCPU-minutes."]}}